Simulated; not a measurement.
{"material": "amorphous B₀.₈Hf₀.₂O₁.₆ on GaN", "family": "amorphous insulators on GaN and silicon carbide", "design": {"channel": "GaN", "host": "B", "guest": "Hf", "share": 0.2, "nitrogen": 0}, "what": "band alignment of amorphous B₀.₈Hf₀.₂O₁.₆ on GaN(0001)", "method": "The line-up is the mean of 10 stacks in r²SCAN, and the insulator's edges are the median of 6 vibrating cells in dielectric-dependent PBE0. All were quenched with the learned potential PET-MAD. The channel's edges are HSE06's, with spin–orbit coupling. The code is our DFT code, but for the channel's lattice and spin–orbit shift and the permittivity, which are VASP's. The interfaces are abrupt, with no interlayer. A stack has a gap if r²SCAN gives it over 0.3 eV at its one k-point. The others are averaged in, and the barriers are unsound if they are the majority. The optical permittivity is from r²SCAN in VASP.", "check_against_measurements": {"summary": "Barriers for holes were compared with 18 photoemission values from three groups, mostly of simple oxides on GaN. A change of insulator within one group's values was 0.63 eV off, against 1.03 eV for predicting no change, but among the metal oxides alone it was hardly better than predicting no change. Barriers for electrons failed the same check (1.6 eV off, no better than no change), and oxynitrides, the interface's own dipole and the other properties are unchecked.", "properties": {"barrier for holes": {"bar": "missed, with an error in a change of 0.63 eV, where 0.5 was allowed and predicting no change gives 1.03", "least_change_taken_as_resolved": "0.65 eV"}}, "failed": {"barrier for electrons": "an error in a change of 1.63 eV, against a bar of 0.50 and 1.60 for predicting no change"}}, "known_limit": "Against 12 measured cases on GaN and SiC, ten of this method's conduction edges were within about 0.8 eV, as often high as low. MgO's was about 3 eV too low, and that of an oxide of Al and Ti 1.5 eV too high. So a change in the barrier for electrons between insulators was no better than predicting none.", "caveats": ["By our own rule, a cell is partly crystallised if its cations' strongest Bragg peak is over half a perfect crystal's. Glassy ones have 0.15 to 0.4 of it, and some lie between.", "The hybrid's gaps of these glasses can miss those of real films by about 2 eV either way. Silica's is 9.9 eV against a measured 8.9 (Afanas'ev and Stesmans, 2000), and MgO's barriers on GaN are 2.3 eV for holes and 0.1 for electrons, against a measured 1.2 and 2.8 (Supardan and colleagues, 2019)."], "percent_of_stacks_with_a_gap": 100.0, "channel_gap_ev": 3.154, "values": {"electron_barrier_ev": 4.123, "hole_barrier_ev": 1.759, "insulator_gap_ev": 9.036, "density_g_cm3": 3.179, "optical_permittivity": 2.366}, "standard_errors_of_sampling": {"electron_barrier_ev": 0.117, "hole_barrier_ev": 0.119, "insulator_gap_ev": 0.095, "density_g_cm3": 0.043, "optical_permittivity": 0.021}, "partly_crystallised_but_counted_with_the_rest": {"stacks": "0 of 10", "cells_of_the_glass": "0 of 6"}, "definitions": "The barrier for holes is the channel's valence edge less the insulator's, and that for electrons is the insulator's conduction edge less the channel's. By our own rule, the glass's valence edge passes over one filled level for every 20 anions, which in oxides usually puts it 0.2 to 0.7 eV under the highest, and with nitrogen can put it further. Its conduction edge passes over up to as many empty levels that are spread over fewer than ten atoms.", "run_times": ["r²SCAN and HSE06 on the channel's crystal in our DFT code (4 atoms): 11 s on 16 vCPUs (Intel Xeon).", "melt, quench and vibrations of the glass with PET-MAD, 6 runs (117 atoms): 2,475 to 3,810 s each on 4 vCPUs (AMD EPYC).", "r²SCAN relaxation of the glass in our DFT code, 6 runs (117 atoms): 193 to 796 s each on 16 vCPUs (AMD EPYC).", "levels of the glass in our DFT code, once with HSE06 and twice with dielectric-dependent PBE0, 6 runs (117 atoms): 282 to 565 s each on 16 vCPUs (AMD EPYC, Intel Xeon).", "melt and quench of the insulator on the channel with PET-MAD, 10 runs (307 atoms): 824 to 2,450 s each on 16 vCPUs (AMD EPYC, Intel Xeon).", "r²SCAN relaxation of the stack in our DFT code, 10 runs (397 atoms): 597 to 1,536 s each on 16 vCPUs (Intel Xeon)."]}